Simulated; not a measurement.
{"series": "Ions by the loss of F from BF(OH)ₙ, in the gas", "what_changes": "the number of OH ligands, n", "about": "These values are gathered from the members' own records, and the series may have further members that aren't given here. A pair of members is compared in the methods that have both. The methods disagree on it if two put it in opposite orders, each by more than any stated margin, and it's otherwise too close to tell if one is within that margin. Signs are counted likewise. A percentage is null where the mean size is within the margin. Agreement between methods doesn't show that they're right.", "quantities": [{"quantity": "the threshold at 0 K of dissociative attachment, with the electron on what is lost, in eV", "methods_and_checks": ["A threshold is the least energy that an electron has to bring for the parts at rest, with no barrier or resonance calculated, and a negative one means that the step gives out energy. Single points in PySCF, in a triple-zeta basis with diffuse functions (quadruple zeta for CCSD(T)), on ωB97X-D3(BJ) structures, with a shared spin–orbit shift and, unless the value is vertical, zero-point energy. A member may never have been made. Each ion has the lowest form that any start reached. Other isomers weren't searched for, and may lie lower. Thresholds of attachment aren't checked against measurements."], "members": [{"member": "e⁻ + BF → B + F⁻", "ωB97M-V": 4.55, "PBE0-D3(BJ)": 4.45, "r²SCAN-D4": 4.44, "B2GP-PLYP-D3(BJ)": 4.36, "CCSD(T)": 4.41}, {"member": "e⁻ + BF(OH) → B(OH) + F⁻", "ωB97M-V": 1.61, "PBE0-D3(BJ)": 2.03, "r²SCAN-D4": 2.15, "B2GP-PLYP-D3(BJ)": 1.78, "CCSD(T)": 1.63}, {"member": "e⁻ + BF(OH)2 → B(OH)2 + F⁻", "ωB97M-V": 3.93, "PBE0-D3(BJ)": 3.81, "r²SCAN-D4": 3.76, "B2GP-PLYP-D3(BJ)": 3.81, "CCSD(T)": 3.89}], "agreement": {"margin": 0.05, "all methods": {"on_each_member's_sign": {"agree": 3, "disagree": 0}, "on_each_pair's_order": {"agree": 3, "disagree": 0}}, "PBE0-D3(BJ) against ωB97M-V": {"on_each_member's_sign": {"agree": 3, "disagree": 0}, "on_each_pair's_order": {"agree": 3, "disagree": 0}, "mean_difference": 0.0667, "mean_absolute_difference_as_percent_of_the_mean_size": 6.3, "mean_absolute_difference_in_changes_between_members_as_percent_of_their_mean_size": 18.4}, "r²SCAN-D4 against ωB97M-V": {"on_each_member's_sign": {"agree": 3, "disagree": 0}, "on_each_pair's_order": {"agree": 3, "disagree": 0}, "mean_difference": 0.0867, "mean_absolute_difference_as_percent_of_the_mean_size": 8.1, "mean_absolute_difference_in_changes_between_members_as_percent_of_their_mean_size": 24.1}, "B2GP-PLYP-D3(BJ) against ωB97M-V": {"on_each_member's_sign": {"agree": 3, "disagree": 0}, "on_each_pair's_order": {"agree": 3, "disagree": 0}, "mean_difference": -0.0467, "mean_absolute_difference_as_percent_of_the_mean_size": 4.8, "mean_absolute_difference_in_changes_between_members_as_percent_of_their_mean_size": 12.2}, "CCSD(T) against ωB97M-V": {"on_each_member's_sign": {"agree": 3, "disagree": 0}, "on_each_pair's_order": {"agree": 3, "disagree": 0}, "mean_difference": -0.0533, "mean_absolute_difference_as_percent_of_the_mean_size": 2.0, "mean_absolute_difference_in_changes_between_members_as_percent_of_their_mean_size": 5.4}}}, {"quantity": "the threshold at 0 K of dissociative ionisation, in eV", "methods_and_checks": ["A threshold is the least energy that an electron has to bring for the parts at rest, with no barrier or resonance calculated, and a negative one means that the step gives out energy. Single points in PySCF, in a triple-zeta basis with diffuse functions (quadruple zeta for CCSD(T)), on ωB97X-D3(BJ) structures, with a shared spin–orbit shift and, unless the value is vertical, zero-point energy. A member may never have been made. Each ion has the lowest form that any start reached. Other isomers weren't searched for, and may lie lower. The check that follows covers only the members that are marked as within it. On 16 measured thresholds of dissociative ionisation (of halomethanes, three hydrides and three carbonyls), ωB97M-V is off by a mean of 0.25 eV (2.1%), which passes the limit of 3% that was set beforehand, as do its trends."], "members": [{"member": "e⁻ + BF → B⁺ + F + 2 e⁻", "ωB97M-V": 16.13, "PBE0-D3(BJ)": 16.32, "r²SCAN-D4": 16.49, "B2GP-PLYP-D3(BJ)": 16.18, "CCSD(T)": 15.99}, {"member": "e⁻ + BF(OH) → B(OH)⁺ + F + 2 e⁻", "ωB97M-V": 14.68, "PBE0-D3(BJ)": 14.73, "r²SCAN-D4": 14.78, "B2GP-PLYP-D3(BJ)": 14.66, "CCSD(T)": 14.74}, {"member": "e⁻ + BF(OH)2 → B(OH)2⁺ + F + 2 e⁻", "ωB97M-V": 13.9, "PBE0-D3(BJ)": 13.89, "r²SCAN-D4": 13.96, "B2GP-PLYP-D3(BJ)": 13.91, "CCSD(T)": 14.05}], "agreement": {"margin": 0.05, "all methods": {"on_each_member's_sign": {"agree": 3, "disagree": 0}, "on_each_pair's_order": {"agree": 3, "disagree": 0}}, "PBE0-D3(BJ) against ωB97M-V": {"on_each_member's_sign": {"agree": 3, "disagree": 0}, "on_each_pair's_order": {"agree": 3, "disagree": 0}, "mean_difference": 0.0767, "mean_absolute_difference_as_percent_of_the_mean_size": 0.6, "mean_absolute_difference_in_changes_between_members_as_percent_of_their_mean_size": 9.0}, "r²SCAN-D4 against ωB97M-V": {"on_each_member's_sign": {"agree": 3, "disagree": 0}, "on_each_pair's_order": {"agree": 3, "disagree": 0}, "mean_difference": 0.173, "mean_absolute_difference_as_percent_of_the_mean_size": 1.2, "mean_absolute_difference_in_changes_between_members_as_percent_of_their_mean_size": 13.5}, "B2GP-PLYP-D3(BJ) against ωB97M-V": {"on_each_member's_sign": {"agree": 3, "disagree": 0}, "on_each_pair's_order": {"agree": 3, "disagree": 0}, "mean_difference": 0.0133, "mean_absolute_difference_as_percent_of_the_mean_size": 0.2, "mean_absolute_difference_in_changes_between_members_as_percent_of_their_mean_size": 3.1}, "CCSD(T) against ωB97M-V": {"on_each_member's_sign": {"agree": 3, "disagree": 0}, "on_each_pair's_order": {"agree": 3, "disagree": 0}, "mean_difference": 0.0233, "mean_absolute_difference_as_percent_of_the_mean_size": 0.8, "mean_absolute_difference_in_changes_between_members_as_percent_of_their_mean_size": 13.0}}}, {"quantity": "the threshold at 0 K of dissociative attachment, with the electron on what remains, in eV", "methods_and_checks": ["A threshold is the least energy that an electron has to bring for the parts at rest, with no barrier or resonance calculated, and a negative one means that the step gives out energy. Single points in PySCF, in a triple-zeta basis with diffuse functions (quadruple zeta for CCSD(T)), on ωB97X-D3(BJ) structures, with a shared spin–orbit shift and, unless the value is vertical, zero-point energy. A member may never have been made. Each ion has the lowest form that any start reached. Other isomers weren't searched for, and may lie lower. Thresholds of attachment aren't checked against measurements."], "members": [{"member": "e⁻ + BF → B⁻ + F", "ωB97M-V": 7.56, "PBE0-D3(BJ)": 7.21, "r²SCAN-D4": 7.15, "B2GP-PLYP-D3(BJ)": 7.49, "CCSD(T)": 7.5}, {"member": "e⁻ + BF(OH)2 → B(OH)2⁻ + F", "ωB97M-V": 6.7, "PBE0-D3(BJ)": 6.7, "r²SCAN-D4": 6.77, "B2GP-PLYP-D3(BJ)": 6.77, "CCSD(T)": 6.67}], "agreement": {"margin": 0.05, "all methods": {"on_each_member's_sign": {"agree": 2, "disagree": 0}, "on_each_pair's_order": {"agree": 1, "disagree": 0}}, "PBE0-D3(BJ) against ωB97M-V": {"on_each_member's_sign": {"agree": 2, "disagree": 0}, "on_each_pair's_order": {"agree": 1, "disagree": 0}, "mean_difference": -0.175, "mean_absolute_difference_as_percent_of_the_mean_size": 2.5, "mean_absolute_difference_in_changes_between_members_as_percent_of_their_mean_size": 40.7}, "r²SCAN-D4 against ωB97M-V": {"on_each_member's_sign": {"agree": 2, "disagree": 0}, "on_each_pair's_order": {"agree": 1, "disagree": 0}, "mean_difference": -0.17, "mean_absolute_difference_as_percent_of_the_mean_size": 3.4, "mean_absolute_difference_in_changes_between_members_as_percent_of_their_mean_size": 55.8}, "B2GP-PLYP-D3(BJ) against ωB97M-V": {"on_each_member's_sign": {"agree": 2, "disagree": 0}, "on_each_pair's_order": {"agree": 1, "disagree": 0}, "mean_difference": 0.0, "mean_absolute_difference_as_percent_of_the_mean_size": 1.0, "mean_absolute_difference_in_changes_between_members_as_percent_of_their_mean_size": 16.3}, "CCSD(T) against ωB97M-V": {"on_each_member's_sign": {"agree": 2, "disagree": 0}, "on_each_pair's_order": {"agree": 1, "disagree": 0}, "mean_difference": -0.045, "mean_absolute_difference_as_percent_of_the_mean_size": 0.6, "mean_absolute_difference_in_changes_between_members_as_percent_of_their_mean_size": 3.5}}}]}